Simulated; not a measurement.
{"formula": "BaGdF5", "space_group": "C2/c", "property": "Mössbauer parameters", "of": {"nucleus": "155Gd"}, "method": {"name": "r²SCAN", "program": "dft", "known_error": "In our tests its isomer shifts missed 17 measured ones by 0.02 mm/s on average, of a range of 0.7."}, "notes": ["The parameters are for atoms at rest. Velocities are for the γ ray of 86.5 keV. The coupling is eQVzz, for the ground level's tabulated quadrupole moment Q of +1270 mb (Stone, IAEA, INDC(NDS)-0833, 2021).", "The isomer shift is against a source in SmPd₃, from the density at the nucleus by a straight line that is fitted to the measured shifts of 17 sites. Thirteen of those sites are in closely related silicides, and none is in an oxide. In our tests on three metals, Vzz was 0.4 to 1.6 times the measured one.", "Spin–orbit coupling is left out, which can move the gradients at and beside Gd. In our tests it moved some heavy elements' by next to nothing, and Bi's in Bi₂Se₃ by over half.", "The gradients are those of the magnetic state, whose order, uneven filling of the orbitals or slight distortion can give a site a gradient or an asymmetry that the structure's symmetry forbids.", "The remaining notes are on the crystal's structure and ground state.", "The gap of a halide in r²SCAN is typically 25 to 35% too narrow, by our tests.", "r²SCAN can choose the wrong magnetic order, or give one to a crystal that really has none."], "caution": "The crystal's structure or ground state is in some doubt; see the notes after the results.", "values": {"sites": {"Gd": {"isomer_shift_mm_per_s": 0.6, "quadrupole_coupling_mm_per_s": 4.39, "Vzz_1e21_V_per_m2": 9.98, "asymmetry": 0.69, "Vzz_axis": "at 52° to its shortest bond (to F)"}}}, "structure": {"cell": {"a": 4.453, "b": 16.323, "c": 5.929, "beta": 92.72}, "sites": [["Ba", "4e", 0, 0.1738, 0.25], ["Gd", "4e", 0, 0.4255, 0.25], ["F", "4e", 0, 0.8798, 0.25], ["F", "8f", 0.0107, 0.3145, 0.008], ["F", "8f", 0.2291, 0.4642, 0.5956]], "relaxed_in": "r²SCAN", "starting_structure": "a guess, made by putting other elements into another crystal's structure, and relaxing or resizing it with learned potentials"}, "ground_state": {"method": "r²SCAN", "program": "dft", "energy_above_hull_meV_per_atom": 0, "magnetic_order": "ferromagnetic", "kind_of_order_is_decided_in_this_method": false}, "notes_on_the_results": {"notes": ["No hyperfine field is given, since in our tests at Eu and Gd its contact part was 3 to 8 times the whole measured field.", "The remaining notes are on the crystal's structure and ground state.", "The magnetic order is undecided, since the lowest states are too close to rank with confidence.", "The gap depends on the order: in r²SCAN and on the same k-points, another state, with opposed spins and no net moment, has a gap that is 0.09 eV wider."]}, "run_times": {"this_property": ["r²SCAN single point with electric field gradients (14 atoms, 200 k-points, spin-polarised): 33 s on 16 vCPUs (Intel Xeon)."]}}